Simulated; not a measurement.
{"formula": "Sn(SeO3)2", "space_group": "P2_1/c", "property": "point defect", "of": {"defect": "Cl on O's site", "site": ["O", "4e", 0.0827, 0.0646, 0.7433]}, "method": {"name": "r²SCAN supercell at one k-point, searched from several starting structures in PBEsol, relaxed in VASP, given its energies by single points in our DFT code, corrected for its size, and set against HSE06's band edges", "program": "VASP 6.6.1 for the supercells' structures, with our DFT code for their energies, our DFT code for the band edges and the permittivity, and pydefect 0.10.1 for the correction", "known_error": "Twenty donors' levels were 0.15 eV from measured ones on average, but the seven deeper than 0.1 eV were 0.4 off and the worst 1.4; formation energies were 0.5 eV off for Schottky and Frenkel pairs, nearly all in halides, and a like calculation of neutral oxygen vacancies was 0.8 eV off. All those tests but the oxygen vacancies' had VASP's energies for the supercells, and not our DFT code's. The cells weren't relaxed again in our DFT code, which would usually change the energies only slightly. A capture's relaxation and emission peak are more sensitive to that."}, "notes": ["The remaining notes are on the crystal's structure and ground state.", "The gap in r²SCAN is typically 20 to 30% too narrow, by our tests."], "caution": "Some of these results are doubtful; see the notes after them.", "structure": {"cell": {"a": 4.811, "b": 8.594, "c": 7.036, "beta": 111.43}, "sites": [["Sn", "2a", 0, 0, 0], ["Se", "4e", 0.3616, 0.1509, 0.6883], ["O", "4e", 0.0827, 0.0646, 0.7433], ["O", "4e", 0.2782, 0.1567, 0.1984], ["O", "4e", 0.3493, 0.6538, 0.5794]], "relaxed_in": "r²SCAN", "starting_structure": "a calculated one from the Materials Project"}, "values": {"host_band_gap_eV": 4.95, "stable_charges": [1, 0, -1], "transition_levels": [{"charges": "+1/0", "above_valence_band_eV": 2.62, "below_conduction_band_eV": 2.33}, {"charges": "0/-1", "above_valence_band_eV": 3.59, "below_conduction_band_eV": 1.36}], "formation_energy_with_fermi_level_at_valence_band_top_eV": {"+1": -0.69, "0": 1.93, "-1": 5.52}, "formation_energy_with_fermi_level_in_mid_gap_eV": 1.79, "growth_for_these_energies": {"favours_the_defect": "most", "chemical_potentials_from_elements_at_0_K_eV": {"Cl": -1.2, "O": -1.16}, "in_equilibrium_with": ["Cl₂ gas at 1000 K and 1 bar", "elemental Se", "solid SnO₂ from the Materials Project"]}, "unpaired_electrons": {"+1": 0, "0": 1, "-1": 0}, "capture_of_a_carrier": {"charge_before": 0, "captures": "hole", "zero_phonon_line_eV": 2.62, "relaxation_energy_eV": 1.44, "mean_phonon_energy_meV": 41, "huang_rhys_factor": null, "classical_barrier_to_nonradiative_capture_eV": 0.24, "emission_peak_if_radiative_eV": 1.18, "emission_width_at_300_K_eV": 0.7}}, "ground_state": {"method": "r²SCAN", "program": "our DFT code", "energy_above_hull_meV_per_atom": 0, "magnetic_order": "none"}, "notes_on_the_results": {"notes": ["Charges from +1 to −1 were calculated, in a supercell of 54 atoms whose images lie 9.6 Å apart. There, at one mean-value k-point, away from Γ, VASP relaxed 14 defect structures with PBEsol, and then, with r²SCAN, the best at each charge that the defect held. A relaxation stops, often at its first step in the second functional, once it is predicted to gain under 4 meV more in the first or 8 meV in the second, and that gain is counted. One that runs out of steps may have up to 50 meV left. The size correction (after Kumagai and Oba) uses a static permittivity of 5.3 to 12.5 by axis. Of three sites it is on the one that is lowest at a charge of +1, by 0.44 and 0.47 eV in PBEsol. Its other charges were started only there, and on another site its levels may differ.", "Aligned by the mean electrostatic potential, HSE06's valence-band top lies 0.61 eV below r²SCAN's, and its conduction-band bottom 0.33 eV above r²SCAN's, whose gap is 4.01 eV with the supercell's settings. These values leave out spin–orbit coupling, which hardly changes the ground state's gap. Unless it is said below, a deep level stays put while those edges move, so its depth changes by that edge's shift.", "The formation energies and levels are from single points in our DFT code with r²SCAN, at the same k-point, on the structures that VASP relaxed: the perfect cell's and the defect's at charges of +1, 0 and −1. The elements' energies are our DFT code's too, as the chemical potentials are. The structures, the spins, the orbitals that decide which states count and the relaxation that follows a capture are VASP's. So are r²SCAN's own gap and band edges above, and the energy by which the perfect crystal traps a carrier, which therefore compares only roughly with the energies here.", "At a charge of +1, it has 1 Se at 2.30 Å, 1 Sn at 2.69 Å and 1 O at 2.77 Å, where O had 1 Se at 1.70 Å, 1 Sn at 2.06 Å and 1 O at 2.71 Å, and lies 0.5 Å off the site. At a charge of 0, with one unpaired electron and 59% of the atoms' spin on one Se, it has 1 Sn at 2.37 Å, where O had 1 Se at 1.70 Å and 1 Sn at 2.06 Å (of which 1 Se is now 2.97 Å away), and lies 0.3 Å off the site, and one Se atom has moved 1.1 Å away from the defect's site. At a charge of −1, it has 1 Sn at 2.35 Å, where O had 1 Se at 1.70 Å and 1 Sn at 2.06 Å (of which 1 Se is now 3.23 Å away), and lies 0.3 Å off the site, and one Se atom has moved 1.4 Å away from the defect's site.", "At a charge of 0 the defect can capture a hole from the valence-band top, which frees 2.62 eV. The atoms then move, by 8.8 amu^½ Å in mass-weighted distance, and give 1.44 eV to phonons, so the emission peaks at 1.18 eV. Of that relaxation, 0.22 eV is the correction for the cell's size, mostly for the ions' polarisation beyond it. The motion and its forces are only those within the cell. By the forces that set off that motion, the phonons' mean energy is 41 meV, and so the Huang–Rhys factor is 35. That makes the band 0.57 eV wide at half its height in the cold, and 0.70 eV at 300 K. The two states' parabolas cross 0.24 eV up, which is the classical barrier to capture without light. Any error in HSE06's gap passes into these energies. Stiff modes rule the phonons' mean energy, and far softer ones the atoms' motion, so that Huang–Rhys factor can't be trusted. The hole is taken from its band's edge, though by this method it first traps itself in this crystal, by 0.57 eV, which would lower the zero-phonon line by as much. In our tests in GaN, this method's emission peaks were 0.15 to 0.9 eV too low.", "Cl₂ and O₂ are taken as no richer than at 1000 K and 1 bar, and all else is at 0 K. With the Fermi level less than 0.69 eV above the valence-band top its energy is below zero, so it would form until it had pushed the Fermi level back. The supercell's shape and volume were held, and the strain around this Cl reaches its images, so the formation energies may be too high or too low.", "Only the nearest neighbours are listed, so longer bonds may be left out. HSE06 often makes so wide a gap too narrow, by a few tenths of an eV or, in the widest, by over 2 eV, so levels may lie further from one edge or both than is given, and one just inside the true gap may be missed. The edges' error also passes into the formation energies of charged states, and of those with a shallow or localised carrier.", "Another form of this crystal is 3 meV per atom lower, so this one may be unstable to a distortion that this supercell can't hold."]}, "run_times": {"this_property": ["Our DFT code, r²SCAN single point, 5 runs: from 13 s (18 atoms, 40 k-points) to 41 s (54 atoms, 1 k-point, spin-polarised) on 4 vCPUs, summing to 1.9 min.", "Our DFT code, HSE06 single point with band energies (18 atoms, 24 k-points, bands at 2 k-points): 61 s on 16 vCPUs (AMD EPYC).", "Our DFT code, r²SCAN single point with band energies (18 atoms, 72 k-points, bands at 4 k-points): 25 s on 4 vCPUs (AMD EPYC).", "Our DFT code, r²SCAN DFPT Γ-point phonons, permittivity and Born charges with their ground state (18 atoms, 40 k-points, further k-points of its own for the field's response): 45 s on 16 vCPUs (AMD EPYC).", "pydefect, finite-size charge corrections, 15 runs: 2 s each on 4 vCPUs (Intel Xeon), summing to 30 s.", "Its runs, timed or not, include those on the perfect crystal, and any on an element, but not those behind its hull of competing phases."]}}